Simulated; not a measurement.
{"step": "PH2* → PH* + H*", "face": "MnP-type RhSi(011)", "about": "Part of a network of reactions for the thermal atomic layer deposition of RhSi on itself. The slab was cut from the crystal at rev-vdW-DF2's lattice (a = 5.570, b = 3.107, c = 6.393 Å), and is 7.0 Å thick, with its lowest 50% of atoms held and Si outermost. In rev-vdW-DF2 it had the lowest surface energy of 38 endings of 9 low-index faces that aren't polar, each in its smallest cell, at chemical potentials midway between those of the film's equilibria with its two neighbouring solids. In rev-vdW-DF2's tests of this slab with Cl, CO and an adatom, a finer k-mesh than the energies' moved an energy of adsorption by up to 0.02 eV (1.2%), and more held layers by 0.05 eV (3.8%), where the percentages are of those energies' mean size. The film is taken to be this form of the crystal, though it may grow in another, or be amorphous.", "method": "Plane-wave PAW DFT in our DFT code. rev-vdW-DF2 made the structures and vibrations, from starts that learned potentials proposed, and r²SCAN+rVV10, optB88-vdW and RPBE are single points on those structures. optB88-vdW is close kin to rev-vdW-DF2, so their agreement shows little, and RPBE has no dispersion, so it binds large fragments too weakly. A star marks what is adsorbed. Each fragment is alone in its cell on a clean face, where a film that grows is crowded and rough. Energies are electronic, with no zero-point energy unless they say so. The slab is Rh48Si48, with its lowest 48 atoms held, in a cell of 1.58 nm² by 22.5 Å, with a dipole correction. Its k-mesh is 2×2 shifted for structures and 2×2 shifted for energies, which are extrapolated from a Gaussian smearing of 0.2 eV. Each energy had a search for lower electronic states. rev-vdW-DF2's also tested for a magnet, and the other methods have spin only where it found one. Wavenumbers are with the slab held still, so by the reduced mass the stretch of a bond to one of its atoms is too low, by up to about half where that atom is much the lighter. Reactants and products are each at their lowest found, and apart, from runs that aren't among those timed here. Atoms count as bonded within 1.22 times the sum of their covalent radii plus 0.1 Å, and hollows of different stacking aren't told apart.", "search": "The learned potential PET-MAD began 18 scans and 40 guesses with the bonds half made, and refined the lowest, which it also tried at 24 other places. Another learned potential climbed from 32 copies of the lowest tops. DFT tried 4 of the lowest paths, and a lower one may exist. Moves between sites and conformers are taken to be faster than the step. One calculator jumped between all these structures, which is the likely cause of any warning on its trajectory's energy.", "known_errors": ["Against 15 barriers of small molecules on Ru, Rh, Ir and NiAl, derived from measurements (three are those of functionals that match molecular beams, one of them RPBE), the mean absolute error was 0.41 eV (46% of the mean size) in rev-vdW-DF2, 0.50 (55%) in r²SCAN+rVV10, 0.35 (39%) in optB88-vdW and 0.16 (18%) in RPBE. On average rev-vdW-DF2 put the 7 from the gas 0.56 eV (77%) too low, the 5 splittings on the surface 0.29 eV (31%) too low and the 3 recombinations 0.28 eV (22%) too high. In rev-vdW-DF2, 29 differences between them of over 0.2 eV (0.87 on average) were 58% off, and 86% had the right sign. So rev-vdW-DF2 missed our pass mark (0.2 eV and 25%, with differences under 50% off and 85% right in sign). RPBE met it. Trends between faces are barely tested. No measured case had a halogen, a precursor or a large ligand, or was on Mo or a silicide.", "A random 162 steps were searched again on PET-MAD alone, about three times as hard and from another seed. In rev-vdW-DF2 its top was over 0.1 eV lower (about 14% of a typical barrier) in 24, and that much higher in 11. Only 10 of the lower ones were converged saddles that lead to the products, and those were at most 0.5 eV lower.", "As a test of the program alone, VASP made r²SCAN+rVV10 single points on the same structures for 1099 steps of smaller fragments without spin. Its barriers differed from our DFT code's by a mean 0.004 eV (0.6% of their mean size), and by at most 0.03."], "outcome": "The top is a saddle that was converged on DFT's forces, with a negative curvature along its mode. DFT relaxations from its two sides gave the structures before and after it. Those could stop at 0.05 eV/Å, so either may be a shelf and no true minimum.", "top_above_the_reactants_eV": {"rev-vdW-DF2": 0.46, "r²SCAN+rVV10": 0.51, "optB88-vdW": 0.5, "RPBE": 0.45, "range": "0.06 eV, 12% of their mean size (0.05 eV without RPBE)"}, "reaction_energy_eV": {"rev-vdW-DF2": -0.16, "r²SCAN+rVV10": -0.15, "optB88-vdW": -0.21, "RPBE": -0.22, "range": "0.07 eV, 38% of their mean size (0.06 eV without RPBE)", "signs": "agree"}, "rates": {"about": "By transition-state theory, at kT/h over the highest in free energy of the top and the two sides, with no tunnelling, diffusion or count of equivalent paths. Where two fragments meet, a constant is per site, and is to be multiplied by both coverages. The adsorbate's atoms vibrate harmonically on a rigid slab, with imaginary modes and those under 50 cm⁻¹ raised to that, which understates the entropy of what is loosely bound.", "°C": [200, 300, 400], "forward": {"rev-vdW-DF2_zero_point_change_to_the_top_eV": -0.1, "rev-vdW-DF2_prefactor_over_the_top_at_300_°C_per_s": "7.8e+12", "log10_rate_constant_per_s": {"rev-vdW-DF2": [8.9, 9.7, 10.2], "r²SCAN+rVV10": [8.4, 9.3, 9.9], "optB88-vdW": [8.5, 9.3, 9.9], "RPBE": [9.1, 9.8, 10.3], "range": [0.7, 0.5, 0.4], "range_without_RPBE": [0.5, 0.4, 0.3]}}, "backward": {"rev-vdW-DF2_zero_point_change_to_the_top_eV": -0.06, "rev-vdW-DF2_prefactor_over_the_top_at_300_°C_per_s": "1.1e+13", "log10_rate_constant_per_s": {"rev-vdW-DF2": [7.0, 8.1, 8.9], "r²SCAN+rVV10": [6.5, 7.7, 8.6], "optB88-vdW": [6.0, 7.3, 8.2], "RPBE": [6.5, 7.7, 8.5], "range": [1.0, 0.8, 0.7], "range_without_RPBE": [1.0, 0.8, 0.7]}}}, "in_rev-vdW-DF2": {"apart": {"PH2*": "P to 2 Rh", "H*": "H to 1 Si", "PH*": "P to 2 Rh and 1 Si"}, "along_the_path": {"before": {"eV_against_the_top_on_the_structures_mesh": -0.3, "parting_P1–H3_Å": 1.42, "bonded": "P to 1 Rh and 1 Si"}, "top": {"eV_against_the_top_on_the_structures_mesh": 0.0, "parting_P1–H3_Å": 1.95, "bonded": "P to 2 Rh and 1 Si; H to 1 Rh"}, "after": {"eV_against_the_top_on_the_structures_mesh": -0.18, "parting_P1–H3_Å": 2.76, "bonded": "P to 2 Rh and 1 Si; H to 1 Rh and 1 Si"}}, "at_the_top": {"bonds_to_the_slab_Å": {"P1–Rh(s)": [2.37, 2.41], "P1–Si(s)": [2.4], "H3–Rh(s)": [1.65]}, "own_bonds_Å": {"P1–H2": 1.43}, "bader_charge_e": -0.22, "bader_charges_e": {"P1": 0.28, "H2": -0.42, "H3": -0.07}, "work_function_eV": {"clean": 4.84, "with_it": 4.72}, "d_band_centre_of_the_bonded_atoms_when_clean_eV": -2.06, "largest_move_of_a_slab_atom_Å": 0.38, "wavenumbers_cm-1": "334i 175 229 253 330 549 726 1705 2249", "structure_Å": "P1 0.00 0.00 1.25; H2 0.84 0.74 2.15; H3 -1.38 1.36 1.47; Rh(s) 1.14 0.30 -0.85; Rh(s) -1.41 1.27 -0.17; Si(s) 0.85 -1.97 0.16"}}, "run_times": ["a search for a fragment's poses with the learned potential PET-MAD (99 atoms): 154 s on 16 vCPUs (AMD EPYC).", "a search for a step's saddles with the learned potential PET-MAD (99 atoms): 1,028 s on 16 vCPUs (Intel Xeon).", "rev-vdW-DF2 search for a saddle and its ends in our DFT code, with the learned potential PET-MAD choosing the steps, 2 runs (99 atoms): 746 to 782 s each on 16 vCPUs (AMD EPYC, Intel Xeon).", "rev-vdW-DF2 relaxation of a slab in our DFT code (96 atoms): 34 s on 16 vCPUs (AMD EPYC).", "rev-vdW-DF2 single point on a slab in our DFT code, with a search for lower electronic states, 3 runs (96 to 99 atoms): 20 to 653 s each on 16 vCPUs (AMD EPYC, Intel Xeon).", "r²SCAN+rVV10 single point on a slab in our DFT code, with a search for lower electronic states, 2 runs (96 to 99 atoms): 98 to 108 s each on 16 vCPUs (AMD EPYC).", "optB88-vdW single point on a slab in our DFT code, with a search for lower electronic states, 2 runs (96 to 99 atoms): 34 to 47 s each on 16 vCPUs (AMD EPYC, Intel Xeon).", "RPBE single point on a slab in our DFT code, with a search for lower electronic states, 2 runs (96 to 99 atoms): 19 to 25 s each on 16 vCPUs (AMD EPYC).", "searches for saddles and their ends with a learned potential, and not DFT (99 atoms): 27 s on one shared H100.", "rev-vdW-DF2 force constants of an adsorbate by finite differences in our DFT code (99 atoms): 781 s on 16 vCPUs (Intel Xeon)."]}